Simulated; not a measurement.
{"formula": "NaSr2InI6", "space_group": "R3", "property": "Bader charges", "method": {"name": "r²SCAN+rVV10, with Bader's analysis of the density", "program": "our DFT code", "known_error": "In our tests on over 100 crystals, our DFT code's and VASP's mean charges of an element differed by 0.01 e in the median, and by about 0.3 e at most, in perchlorates, where our DFT code's match a calculation with all the electrons."}, "notes": ["A Bader charge is not an oxidation state: in a salt it's usually smaller, and in an alloy it also counts how the atoms share the space.", "Our own script averages the atoms' charges, and gives any maximum of the density on a bond between two like atoms of a non-metal or metalloid to those atoms.", "The values leave out spin–orbit coupling.", "The remaining notes are on the crystal's structure and ground state.", "The gap of a halide in r²SCAN+rVV10 is typically 25 to 35% too narrow, by our tests."], "values": {"mean_charges_e": {"Na": 0.87, "Sr": 1.55, "In": 0.64, "I": -0.77}, "mean_basin_volumes_Å3": {"Na": 10.4, "Sr": 20.7, "In": 32.3, "I": 57.3}}, "structure": {"cell": {"a": 8.264, "c": 22.234}, "sites": [["Na", "3a", 0, 0, 0], ["Sr", "3a", 0, 0, 0.1915], ["Sr", "3a", 0, 0, 0.6845], ["In", "3a", 0, 0, 0.4928], ["I", "9b", 0.0088, 0.3473, 0.2635], ["I", "9b", 0.0442, 0.6899, 0.7611]], "relaxed_in": "r²SCAN+rVV10", "starting_structure": "a calculated one from the Alexandria database"}, "ground_state": {"method": "r²SCAN+rVV10", "program": "our DFT code", "energy_above_hull_meV_per_atom": 49, "magnetic_order": "none"}, "notes_on_the_results": {"notes": ["The basins leave out 2% of the cell, where the density is under 0.001 electrons per bohr³."]}, "run_times": {"this_property": ["Our DFT code, r²SCAN+rVV10 single point with Bader charges (10 atoms, 98 k-points): 53 s on 4 vCPUs (Intel Xeon)."]}}